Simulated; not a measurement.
{"formula": "Cs2Ce2Se5", "space_group": "Cmce", "property": "refractive index and optical absorption", "method": {"name": "r²SCAN+rVV10 by independent particles, moved to HSE06's gap, without excitons, local fields, phonons or spin–orbit coupling", "program": "dft", "known_error": "In our tests on 54 crystals with direct gaps over 1.2 eV, it missed the refractive index measured below the gap by 3% on average, while Abbe numbers were about a quarter too high, and absorption near the edge was often only half the measured."}, "notes": ["The onsets share the error of HSE06's gap. In our three tests on gaps that end in an empty f level, HSE06 without spin–orbit coupling lay 0 to 1.1 eV above the measured optical gap.", "The remaining notes are on the crystal's structure and ground state.", "r²SCAN leaves the 4f electron of trivalent Ce at the Fermi level, which can make an insulator a metal. A partly filled 4f shell has several states in r²SCAN, and a calculation can end in one that is up to 0.1 eV per atom above the lowest."], "caution": "Some of these results are doubtful; see the notes after them.", "structure": {"cell": {"a": 17.306, "b": 8.057, "c": 8.064}, "sites": [["Cs", "8d", 0.208, 0, 0], ["Ce", "8f", 0, 0.1643, 0.3361], ["Se", "4a", 0, 0, 0], ["Se", "16g", 0.1049, 0.1437, 0.6436]], "relaxed_in": "r²SCAN+rVV10", "starting_structure": "a calculated one from the Alexandria database"}, "values": {"refractive_index_at_long_wavelengths": 3.08, "electronic_permittivity": 9.46, "refractive_index_at_589_nm": 2.69, "refractive_index_at_589_nm_by_polarisation": {"along a": 2.9, "along b": 2.63, "along c": 2.64}, "birefringence_at_long_wavelengths": 0.808, "birefringence_at_589_nm": 0.268, "abbe_number": null, "onset_of_direct_absorption_at_1_per_μm_eV": 1.15, "onset_above_band_gap_eV": 0.0, "onset_of_direct_absorption_at_10_per_μm_eV": 1.32, "direct_absorption_at_589_nm_per_μm": 21, "efficiency_of_an_ideal_solar_cell_0.5_μm_thick_by_direct_absorption_percent": 33.3}, "ground_state": {"method": "r²SCAN+rVV10", "program": "dft", "energy_above_hull_meV_per_atom": 45, "magnetic_order": "none"}, "notes_on_the_results": {"notes": ["Every transition is moved up by 0.62 eV, which makes the least direct gap 1.15 eV, as in HSE06. That is also its band gap.", "The transition across r²SCAN+rVV10's least direct gap, at Γ, is weak: its Kane energy 2|p|²/m is 0.11 eV, as a mean over polarisations (0.00 along a, 0.16 along b and 0.17 along c). That is summed over the 3 transitions within about 0.03 eV of the lowest. The first transition at that point whose mean Kane energy is 1 eV or more lies 2.65 eV higher.", "Some polarisation reaches 1 per μm at 1.15 eV, and at 1.42 eV all of them do, a spread of 0.27 eV. By axis, it is first reached at 1.42 eV along a, 1.15 eV along b and 1.15 eV along c.", "Up to 8 eV, the mean ε₂, smoothed by 0.1 eV, has peaks of 11 at 1.6 eV, 7.6 at 5.4 eV and 7.3 at 6.6 eV.", "Light of 589 nm lies above the direct gap, so the index there is the real part of a complex one, which we haven't tested and which can change fast with the wavelength. The mean index doesn't rise from 656 nm to 486, where it is 2.46 and 2.43, so it has no Abbe number.", "Sunlight (AM1.5G) offers 42.3 mA/cm² above the band gap of 1.15 eV, of which a film 500 nm thick on a mirror, with no reflection at its front, absorbs 42.1. With only the radiative loss of a perfect absorber with that gap, a film's efficiency would be 33.3%. That is as uncertain as the absorption near the edge.", "The shift exceeds the gap that it corrects, so the strength of the absorption near the edge is uncertain. r²SCAN+rVV10 misplaces the f levels of Ce, so the transitions from or to them are unreliable.", "Spin–orbit coupling, which is left out, narrows the least direct gap by 0.24 eV, and may move the onsets by as much.", "The remaining notes are on the crystal's structure and ground state.", "At its size, the gap in r²SCAN+rVV10 is typically 20 to 40% too narrow, by our tests, and can be under half the real one.", "Its Ce comes out tetravalent, with no moment, which is doubtful in a compound without N, O, F or Cl: in our tests Ce was trivalent in all 30 such compounds that had a gap and a measured structure, though most of their formulas ask for that. So the real crystal, if it exists, may have moments on Ce, and then a narrower gap or none, whatever the method's usual error."]}, "run_times": {"this_property": ["HSE06 single point with band energies (18 atoms, 36 k-points, bands at 3 k-points): 3.7 min on 32 vCPUs (AMD EPYC).", "r²SCAN+rVV10 single point with independent-particle optics (18 atoms, 72 k-points, 36-point k-mesh for the optics, 268 bands, k·p interpolation between the k-points): 67 s on 16 vCPUs (Intel Xeon).", "r²SCAN+rVV10 single point with independent-particle optics (18 atoms, 72 k-points, 1 k-point for the optics, 77 empty bands): 39 s on 16 vCPUs (Intel Xeon).", "Together these used 2.5 vCPU-hours."]}}